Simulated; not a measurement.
{"formula": "Au4AtCl3", "space_group": "Cmm2", "property": "spin–orbit splittings at the band edges", "method": {"name": "r²SCAN with spin–orbit coupling", "program": "dft", "known_error": "In our tests on 11 semiconductors with no atom heavier than tellurium, r²SCAN's split-off energies were typically 5% under the measured ones (in Carrier and Wei, arXiv:cond-mat/0403409), while its gaps are usually too narrow, and its spin splittings have had only one test against measurement (Sakano et al., arXiv:1205.3005)."}, "notes": ["The bands, and so the gap, were made self-consistent with spin–orbit coupling, with no atom moved.", "Coordinates of k are in the reciprocal axes of the conventional cell.", "The remaining notes are on the crystal's structure and ground state.", "Nearly all the compounds of At from which the hull is built are copies of like elements' compounds, so a missing competing phase is likelier than usual.", "Spin–orbit coupling, left out unless a result names it, is strong in At. In our r²SCAN tests it raised four astatides' formation energies by 0.2 eV per At atom, lowered KAtF₄'s by as much, and narrowed the astatides' gaps by up to 0.9 eV.", "In our tests on compounds of Rh, Ir, Pd, Pt or Au with oxygen or a halogen, the gap in r²SCAN+rVV10 was typically 30 to 50% narrower than HSE06's, which may itself be too wide.", "With spin–orbit coupling a gap in r²SCAN+rVV10 is usually too narrow, so it needn't be nearer the real one than the gap without."], "structure": {"cell": {"a": 5.925, "b": 6.04, "c": 11.853}, "sites": [["Au", "4d", 0.2505, 0, 0], ["Au", "4e", 0, 0.2514, 0.4595], ["At", "2a", 0, 0, 0.8114], ["Cl", "2a", 0, 0, 0.3107], ["Cl", "2b", 0, 0.5, 0.1578], ["Cl", "2b", 0, 0.5, 0.611]], "relaxed_in": "r²SCAN+rVV10", "starting_structure": "a guess, made by putting other elements into another crystal's structure, with its cell estimated from like compounds, by learned potentials and a fit to DFT's volumes"}, "values": {"r²SCAN_gap_without_the_coupling_eV": 1.45, "r²SCAN_gap_with_the_coupling_eV": 1.11, "valence_top_at": "near k = (0, 0.03, 0)", "conduction_bottom_at": "near k = (0, 0.03, 0)", "valence_spin_splitting_meV": 27, "valence_spin_splitting_coefficient_α_eV_Å": 0.5, "conduction_spin_splitting_meV": 25, "conduction_spin_splitting_coefficient_α_eV_Å": 0.33}, "ground_state": {"method": "r²SCAN+rVV10", "program": "dft", "energy_above_hull_meV_per_atom": 50, "magnetic_order": "none"}, "notes_on_the_results": {"notes": ["Without the coupling, the valence edge at Γ has three levels within 939 meV. With it, the second pair of levels there lies 873 meV lower than the first, and the third 1.30 eV lower. The closest fit to one threefold level has a split-off energy of 854 meV, with the reverse of the coupling's sign in p orbitals. That doesn't count as a value, since levels so far apart may be unrelated, and fit by chance.", "Without the coupling, the conduction edge isn't a threefold level that lies clear of the other bands, so it gets no split-off energy.", "Spins at the valence edge: the band's two branches lie 27 meV apart. The edge lies 0.027 Å⁻¹ from Γ, where time reversal makes them meet, and 6.8 meV higher than the band there. Near Γ they part by 2αk, with a linear coefficient α of 0.50 eV Å along [0 1 0], 0.11 along [1 0 0], and next to nothing at right angles to both. The spins keep mostly to one axis, along [1 0 0]. Their component along it makes up 95% of their squared length, with each direction of k weighted by its splitting squared. Rashba's pattern makes up 71% of the spins' squared length, with the same weights.", "Spins at the conduction edge: the band's two branches lie 25 meV apart. The edge lies 0.038 Å⁻¹ from Γ, where time reversal makes them meet, and 6.2 meV lower than the band there. Near Γ they part by 2αk, with a linear coefficient α of 0.33 eV Å across [0 0 1] and next to nothing along it. The spins circle round the point at right angles to k, in Rashba's pattern. Their component along any one axis makes up at most 56% of their squared length, with each direction of k weighted by its splitting squared. Rashba's pattern makes up 100% of the spins' squared length, with the same weights."]}, "run_times": {"this_property": ["r²SCAN single point, 2 runs (8 atoms): 21 s (50 k-points) and 51 s (216 k-points) on 4 vCPUs (Intel Xeon).", "r²SCAN single point with band energies, 2 runs (8 atoms, 50 k-points): 23 s (bands at 4 k-points) and 57 s (bands at 62 k-points) on 4 vCPUs (Intel Xeon).", "r²SCAN+SOC single point with band energies (8 atoms, 50 k-points, with a search for the band edges over many further k-points): 3.4 min on 16 vCPUs (Intel Xeon).", "Together these used 65 vCPU-minutes."]}}